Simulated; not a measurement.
{"material": "TaN on Ga₂AsSb(110)", "family": "semiconductors under one contact", "design": {"semiconductor": "Ga2AsSb", "face": "(110)", "contact": "TaN"}, "name": "TaN on Ga₂AsSb(110)", "semiconductor": "Ga2AsSb", "semiconductor_face": "(110)", "contact": "TaN", "contact_structure": "rock salt", "contact_space_group": "Fm-3m", "spin": "none, so any magnetic order is left out", "terminating_element": null, "segregated_element": null, "method": "Periodic cells of alternating semiconductor and contact, each with two interfaces and its own orientation of the contact, which takes the strain. The learned potential PET-MAD chose each cell's endings and arrangement. Our DFT code then relaxed all but the semiconductor's middle in r²SCAN (PAW, 480 eV). A barrier joins r²SCAN's Fermi level to the bulk's HSE06 band edges through the electrostatic potential in that middle, with spin–orbit coupling in the valence edge. It and the interface energy are means of the cell's two interfaces. The interface energy is against the bulk semiconductor and a bulk supercell of the strained contact that is free to distort, at the chemical potentials given, which are in the middle of any range that is left free, and against the pure element for any added atoms. That supercell has the area in which the cell was searched, and is at least 8 Å thick. The interface energy with no reservoir has each cell at the potentials that favour it least, of those that the two crystals allow with the difference between the two mixed elements held as given. A relaxation has settled once its forces are under 0.12 eV/Å and the next step promises under 0.03 eV, or once they are under 0.35 eV/Å and two steps have gained under 0.03 eV.", "check_against_measurements": {"summary": "The calculated electron barriers were compared with 84 published values, for cleanly laid metals and a few silicides on 16 semiconductors, and their difference between two semiconductors under one contact was 0.42 eV off (root mean square), or 0.38 eV without two partly finished cases. Diamond, SiC, GaN and ZnO were then set aside, as their barriers had been 0.6 to 1.2 eV off in separate checks of changing the contact, and on the other eleven it was 0.30 eV off, against 0.58 eV for predicting none, with barriers that were 0.16 eV too low on average, and nearly 0.4 eV on ZnS, ZnTe and CdTe. The difference between two contacts on one III–V crystal was worse than predicting none, and so was that between two nitrides or other such compounds on Si or Ge. On Ge, counting a later comparison, six of the seven contacts that were calculated under 0.35 eV measure 0.49 to 0.60. The ordered alloys, InAs, GaSb, AlSb, AlP, BP, BAs, BeTe, CdSe, the polar faces of CdS, compound contacts on any of these but Si and Ge, hole barriers, interface energies and the effect of changing the face are unchecked.", "properties": {"electron barrier": {"bar": "missed, with an error in a change of 0.42 eV, against a bar of 0.40 and 1.50 for predicting no change, once two partly finished cases are counted", "least_change_taken_as_resolved": "0.45 eV"}}, "failed": {"a barrier's change between two contacts on one III–V crystal": "an error in a change of 0.22 eV, against a bar of 0.40 and 0.17 for predicting no change", "a barrier's change between two nitrides or other such compounds on Si or Ge": "an error in a change of 0.36 eV, against a bar of 0.40 and 0.26 for predicting no change"}}, "notes": ["arsenic's chemical potential is against its layers as r²SCAN relaxed them, which lie much further apart than in grey arsenic", "every interface is clean and at 0 K; the search lets the outer 3 to 4 Å of each crystal mix, which for a reactive metal can take up most or all of the contact, as that may be only 11 Å thick", "the search is short and can miss the lowest arrangement, and the barriers have no image lowering or band bending", "the k-mesh is shifted to leave out the zone's centre, so states at a band's very edge aren't sampled; a negative barrier means that the Fermi level lies in the band, and its size is rough", "VASP supplied the band edges' small steps from the k-mesh to the true extrema, and the spin–orbit shift", "the two mixed elements' chemical potentials differ as the energies of formation of GaAs and GaSb do, or as nearly as the contact allows", "Ga₂AsSb is an ordered crystal, which stands for the alloy with equal parts", "a parent compound's calculated gap is 0.2 to 0.4 eV too narrow, so this crystal's is probably narrower than the real alloy's"], "caution": "Some of these results are doubtful; see the notes after them.", "electron_barrier_eV": 0.24, "hole_barrier_eV": 0.18, "hse06_band_gap_eV": 0.41, "interface_energy_J_per_m2": 0.82, "interface_energy_with_no_reservoir_J_per_m2": 1.46, "values_are": "means over the cells", "cells_without_a_result": 0, "barrier_standard_error_eV": 0.09, "barrier_standard_error_is": "from the difference between a cell's two interfaces", "chemical_potentials_against_the_elements_eV": {"Ga": -0.2, "As": -0.63, "Sb": -0.2, "Ta": -0.96, "N": -0.96}, "cells": [{"contact_face": "(100)", "contact_strains_percent": [0.7, -5.0], "area_angstrom2": 74.0, "formula": "As18Ga40N48Sb21Ta44", "electron_barrier_eV": 0.38, "hole_barrier_eV": 0.03, "interface_energy_J_per_m2": 0.55, "rough_electron_barriers_at_the_semiconductors_upper_and_lower_faces_from_the_field_in_its_middle_eV": [0.58, 0.18], "k_mesh": [4, 2, 1], "largest_force_eV_per_angstrom": 0.369, "relaxation_settled": false, "thickest_mixed_layer_angstrom": 0.0, "contact_atoms": 92, "contact_atoms_over_3.6_angstrom_from_the_semiconductors": 64, "structure_from_the_learned_potential": {"lattice_angstrom": [[0.0, 5.905, 0.0], [-12.527, 0.0, 0.0], [4.054, -1.204, 42.034]], "species": ["N", "N", "N", "N", "N", "N", "N", "N", "Ta", "Ta", "Ta", "Ta", "Ta", "Ta", "Ta", "Ta", "N", "N", "Ta", "N", "Ta", "N", "Ta", "Ta", "N", "N", "N", "N", "Ta", "Ta", "Ga", "Ga", "Ga", "Sb", "Sb", "Ga", "Sb", "As", "As", "Ga", "Ga", "As", "Ga", "Ga", "Ga", "Ga", "Sb", "Sb", "Sb", "As", "Ga", "As", "Ga", "As", "Ga", "Ga", "Sb", "Ga", "Sb", "Ga", "Sb", "As", "Ga", "As", "Ga", "As", "Ga", "Ga", "Sb", "Ga", "Sb", "Ga", "Sb", "As", "Ga", "As", "Ga", "As", "Ga", "Ga", "Sb", "Ga", "Sb", "Ga", "Sb", "As", "As", "As", "Ga", "Ga", "Ga", "Ga", "Ga", "Ga", "Sb", "Sb", "Sb", "As", "As", "Ga", "As", "Ga", "Ga", "Ga", "Ga", "Sb", "Sb", "Sb", "Ga", "Ta", "N", "N", "Ta", "N", "N", "Ta", "Ta", "N", "Ta", "Ta", "N", "N", "N", "Ta", "Ta", "Ta", "Ta", "Ta", "Ta", "Ta", "Ta", "N", "N", "N", "N", "N", "N", "N", "N", "N", "N", "N", "N", "N", "N", "N", "N", "Ta", "Ta", "Ta", "Ta", "Ta", "Ta", "Ta", "Ta", "N", "N", "N", "N", "N", "N", "N", "N", "Ta", "Ta", "Ta", "Ta", "Ta", "Ta", "Ta", "Ta"], "cartesian_positions_angstrom": [[-4.709, 1.837, -16.818], [-7.759, 1.88, -16.798], [-11.009, 1.846, -16.753], [-1.463, 1.892, -16.768], [-7.848, 4.794, -16.729], [-4.616, 4.838, -16.748], [-10.892, 4.837, -16.751], [-1.582, 4.793, -16.768], [-3.075, 0.434, -16.543], [-9.363, 0.434, -16.531], [-6.25, 6.22, -16.52], [-3.134, 3.292, -16.506], [-9.377, 3.295, -16.489], [-6.217, 3.394, -16.475], [-12.48, 3.402, -16.454], [-12.524, 6.22, -16.464], [-12.503, 0.485, -14.528], [-12.504, 3.237, -14.471], [-1.802, 1.87, -14.486], [-3.284, 0.443, -14.453], [-10.678, 1.871, -14.474], [-9.193, 0.446, -14.437], [-4.621, 4.803, -14.436], [-7.858, 4.807, -14.423], [-6.234, 0.534, -14.427], [-3.276, 3.278, -14.348], [-9.196, 3.277, -14.332], [-6.233, 3.201, -14.306], [-7.738, 1.83, -13.605], [-4.722, 1.823, -13.591], [-12.516, 4.796, -13.411], [-8.24, 5.479, -11.68], [-4.277, 5.482, -11.687], [-10.374, 1.449, -11.61], [-2.144, 1.462, -11.621], [0.006, 5.757, -11.218], [-6.261, 1.549, -11.26], [-8.344, 4.472, -9.392], [-4.174, 4.478, -9.396], [-10.387, 3.03, -9.482], [-2.132, 3.034, -9.487], [-12.522, 4.344, -9.278], [-6.258, 3.181, -9.23], [-8.374, 5.826, -7.296], [-12.525, 5.802, -7.279], [-4.148, 5.829, -7.296], [-2.079, 1.495, -7.348], [-10.444, 1.491, -7.344], [-6.261, 1.464, -7.272], [-8.351, 4.429, -5.22], [-10.439, 3.055, -5.22], [-4.176, 4.429, -5.22], [-6.264, 3.055, -5.22], [-12.527, 4.429, -5.22], [-2.088, 3.055, -5.22], [-8.351, 5.803, -3.132], [-10.439, 1.476, -3.132], [-4.176, 5.803, -3.132], [-6.264, 1.476, -3.132], [-12.527, 5.803, -3.132], [-2.088, 1.476, -3.132], [-8.351, 4.429, -1.044], [-10.439, 3.055, -1.044], [-4.176, 4.429, -1.044], [-6.264, 3.055, -1.044], [-12.527, 4.429, -1.044], [-2.088, 3.055, -1.044], [-8.351, 5.803, 1.044], [-10.439, 1.476, 1.044], [-4.176, 5.803, 1.044], [-6.264, 1.476, 1.044], [-12.527, 5.803, 1.044], [-2.088, 1.476, 1.044], [-8.351, 4.429, 3.132], [-10.439, 3.055, 3.132], [-4.176, 4.429, 3.132], [-6.264, 3.055, 3.132], [-12.527, 4.429, 3.132], [-2.088, 3.055, 3.132], [-8.351, 5.803, 5.22], [-10.439, 1.476, 5.22], [-4.176, 5.803, 5.22], [-6.264, 1.476, 5.22], [-12.527, 5.803, 5.22], [-2.088, 1.476, 5.22], [-4.183, 4.413, 7.266], [-12.517, 4.427, 7.294], [-8.36, 4.428, 7.312], [-2.079, 3.058, 7.312], [-6.28, 3.044, 7.326], [-10.436, 3.036, 7.332], [-4.174, 5.819, 9.308], [-12.524, 5.803, 9.38], [-8.369, 5.786, 9.422], [-2.082, 1.476, 9.392], [-6.286, 1.469, 9.421], [-10.434, 1.491, 9.446], [-4.166, 4.386, 11.304], [-0.019, 4.428, 11.43], [-6.277, 3.1, 11.49], [-8.353, 4.512, 11.554], [-2.075, 3.013, 11.529], [-10.444, 3.122, 11.535], [-4.222, 5.694, 13.323], [-12.466, 5.686, 13.567], [-2.121, 1.396, 13.618], [-10.574, 1.63, 13.653], [-6.215, 1.608, 13.687], [-8.421, 5.889, 13.718], [-5.105, 5.122, 15.745], [-0.599, 3.538, 16.246], [-10.004, 3.678, 16.272], [-11.806, 5.069, 16.339], [-3.879, 3.61, 16.368], [-6.751, 3.804, 16.359], [-11.33, 2.132, 16.391], [-8.526, 5.055, 16.409], [-0.587, 0.701, 16.334], [-2.045, 2.13, 16.4], [-5.539, 2.186, 16.451], [-10.002, 0.582, 16.397], [-3.894, 0.64, 16.476], [-6.692, 0.45, 16.514], [-3.775, 3.567, 18.423], [-0.613, 3.662, 18.425], [-10.028, 3.572, 18.447], [-3.712, 0.691, 18.466], [-6.864, 3.571, 18.472], [-0.682, 0.601, 18.455], [-9.973, 0.724, 18.488], [-6.913, 0.724, 18.491], [-8.452, 2.172, 18.736], [-2.235, 5.056, 18.72], [-5.292, 2.103, 18.749], [-8.446, 5.073, 18.694], [-11.517, 5.126, 18.696], [-11.658, 2.109, 18.713], [-2.151, 2.176, 18.706], [-5.303, 5.107, 18.796], [-6.818, 3.622, 20.726], [-3.805, 3.602, 20.739], [-0.55, 3.639, 20.683], [-10.08, 3.601, 20.692], [-6.947, 0.653, 20.758], [-3.675, 0.668, 20.749], [-0.681, 0.637, 20.694], [-9.95, 0.679, 20.728], [-5.301, 5.141, 20.996], [-2.196, 5.028, 20.992], [-11.556, 5.149, 20.995], [-8.46, 5.029, 21.01], [-5.312, 2.076, 21.025], [-2.162, 2.195, 21.019], [-11.61, 2.08, 20.995], [-8.436, 2.201, 21.006], [-5.386, 2.115, 23.3], [-2.117, 2.154, 23.294], [-11.631, 2.115, 23.278], [-8.376, 2.168, 23.27], [-5.249, 5.114, 23.282], [-2.246, 5.075, 23.264], [-11.507, 5.117, 23.251], [-8.509, 5.064, 23.243], [-3.762, 3.551, 22.995], [-0.6, 3.668, 22.974], [-10.035, 3.559, 22.997], [-6.85, 3.672, 23.012], [-3.732, 0.723, 23.015], [-0.633, 0.609, 22.996], [-9.973, 0.724, 22.989], [-6.91, 0.599, 23.004]]}, "structure_relaxed_in_r2scan": {"lattice_angstrom": [[0.0, 5.905, 0.0], [-12.527, 0.0, 0.0], [4.086, -1.139, 42.227]], "species": ["N", "N", "N", "N", "N", "N", "N", "N", "Ta", "Ta", "Ta", "Ta", "Ta", "Ta", "Ta", "Ta", "N", "N", "Ta", "N", "Ta", "N", "Ta", "Ta", "N", "N", "N", "N", "Ta", "Ta", "Ga", "Ga", "Ga", "Sb", "Sb", "Ga", "Sb", "As", "As", "Ga", "Ga", "As", "Ga", "Ga", "Ga", "Ga", "Sb", "Sb", "Sb", "As", "Ga", "As", "Ga", "As", "Ga", "Ga", "Sb", "Ga", "Sb", "Ga", "Sb", "As", "Ga", "As", "Ga", "As", "Ga", "Ga", "Sb", "Ga", "Sb", "Ga", "Sb", "As", "Ga", "As", "Ga", "As", "Ga", "Ga", "Sb", "Ga", "Sb", "Ga", "Sb", "As", "As", "As", "Ga", "Ga", "Ga", "Ga", "Ga", "Ga", "Sb", "Sb", "Sb", "As", "As", "Ga", "As", "Ga", "Ga", "Ga", "Ga", "Sb", "Sb", "Sb", "Ga", "Ta", "N", "N", "Ta", "N", "N", "Ta", "Ta", "N", "Ta", "Ta", "N", "N", "N", "Ta", "Ta", "Ta", "Ta", "Ta", "Ta", "Ta", "Ta", "N", "N", "N", "N", "N", "N", "N", "N", "N", "N", "N", "N", "N", "N", "N", "N", "Ta", "Ta", "Ta", "Ta", "Ta", "Ta", "Ta", "Ta", "N", "N", "N", "N", "N", "N", "N", "N", "Ta", "Ta", "Ta", "Ta", "Ta", "Ta", "Ta", "Ta"], "cartesian_positions_angstrom": [[-4.674, 1.855, -16.902], [-7.83, 1.854, -16.885], [-10.986, 1.857, -16.834], [-1.506, 1.854, -16.843], [-7.844, 4.811, -16.83], [-4.655, 4.802, -16.878], [-10.963, 4.795, -16.846], [-1.529, 4.793, -16.845], [-3.078, 0.389, -16.559], [-9.422, 0.397, -16.543], [-6.238, 6.232, -16.479], [-3.092, 3.304, -16.522], [-9.403, 3.311, -16.512], [-6.252, 3.394, -16.438], [-12.51, 3.304, -16.443], [-12.512, 6.299, -16.465], [-12.516, 0.424, -14.501], [-12.519, 3.242, -14.436], [-1.756, 1.845, -14.545], [-3.363, 0.482, -14.528], [-10.749, 1.851, -14.533], [-9.141, 0.482, -14.517], [-4.674, 4.798, -14.462], [-7.852, 4.777, -14.456], [-6.259, 0.517, -14.364], [-3.35, 3.223, -14.452], [-9.177, 3.229, -14.422], [-6.257, 3.213, -14.244], [-7.744, 1.834, -13.595], [-4.76, 1.839, -13.602], [-12.523, 4.766, -13.341], [-8.24, 5.416, -11.688], [-4.284, 5.422, -11.696], [-10.337, 1.442, -11.653], [-2.186, 1.448, -11.661], [-0.001, 5.795, -11.195], [-6.257, 1.492, -11.255], [-8.352, 4.46, -9.38], [-4.172, 4.462, -9.387], [-10.389, 3.015, -9.516], [-2.139, 3.013, -9.518], [-12.528, 4.347, -9.273], [-6.261, 3.168, -9.238], [-8.379, 5.827, -7.283], [-12.527, 5.799, -7.27], [-4.146, 5.826, -7.285], [-2.076, 1.497, -7.357], [-10.451, 1.497, -7.356], [-6.262, 1.459, -7.275], [-8.351, 4.429, -5.22], [-10.439, 3.055, -5.22], [-4.176, 4.429, -5.22], [-6.264, 3.055, -5.22], [-12.527, 4.429, -5.22], [-2.088, 3.055, -5.22], [-8.351, 5.803, -3.132], [-10.439, 1.476, -3.132], [-4.176, 5.803, -3.132], [-6.264, 1.476, -3.132], [-12.527, 5.803, -3.132], [-2.088, 1.476, -3.132], [-8.351, 4.429, -1.044], [-10.439, 3.055, -1.044], [-4.176, 4.429, -1.044], [-6.264, 3.055, -1.044], [-12.527, 4.429, -1.044], [-2.088, 3.055, -1.044], [-8.351, 5.803, 1.044], [-10.439, 1.476, 1.044], [-4.176, 5.803, 1.044], [-6.264, 1.476, 1.044], [-12.527, 5.803, 1.044], [-2.088, 1.476, 1.044], [-8.351, 4.429, 3.132], [-10.439, 3.055, 3.132], [-4.176, 4.429, 3.132], [-6.264, 3.055, 3.132], [-12.527, 4.429, 3.132], [-2.088, 3.055, 3.132], [-8.351, 5.803, 5.22], [-10.439, 1.476, 5.22], [-4.176, 5.803, 5.22], [-6.264, 1.476, 5.22], [-12.527, 5.803, 5.22], [-2.088, 1.476, 5.22], [-4.195, 4.413, 7.263], [-12.521, 4.414, 7.258], [-8.364, 4.426, 7.31], [-2.094, 3.063, 7.31], [-6.293, 3.041, 7.33], [-10.432, 3.037, 7.33], [-4.2, 5.829, 9.296], [-12.536, 5.833, 9.289], [-8.365, 5.769, 9.43], [-2.107, 1.476, 9.388], [-6.306, 1.482, 9.444], [-10.425, 1.476, 9.442], [-4.179, 4.417, 11.312], [-0.043, 4.413, 11.297], [-6.269, 3.111, 11.52], [-8.376, 4.487, 11.584], [-2.115, 3.026, 11.509], [-10.478, 3.101, 11.518], [-4.166, 5.723, 13.345], [-12.614, 5.717, 13.325], [-2.124, 1.485, 13.635], [-10.569, 1.579, 13.683], [-6.199, 1.614, 13.707], [-8.369, 5.834, 13.763], [-5.127, 5.177, 15.728], [-0.445, 3.618, 16.389], [-10.101, 3.834, 16.343], [-11.8, 5.16, 15.771], [-3.908, 3.673, 16.426], [-6.76, 3.841, 16.386], [-11.219, 2.205, 16.446], [-8.417, 5.128, 16.429], [-0.46, 0.732, 16.436], [-2.096, 2.126, 16.484], [-5.633, 2.202, 16.499], [-10.145, 0.504, 16.484], [-3.902, 0.716, 16.474], [-6.741, 0.516, 16.518], [-3.71, 3.659, 18.426], [-0.648, 3.612, 18.466], [-9.961, 3.652, 18.486], [-3.656, 0.734, 18.478], [-6.918, 3.649, 18.523], [-0.695, 0.739, 18.504], [-9.968, 0.742, 18.528], [-6.909, 0.761, 18.564], [-8.447, 2.2, 18.868], [-2.182, 5.126, 18.787], [-5.244, 2.194, 18.804], [-8.445, 5.145, 18.908], [-11.563, 5.132, 18.818], [-11.614, 2.183, 18.766], [-2.206, 2.218, 18.824], [-5.287, 5.137, 18.831], [-6.894, 3.664, 20.812], [-3.678, 3.668, 20.808], [-0.648, 3.663, 20.747], [-10.004, 3.658, 20.783], [-6.872, 0.713, 20.834], [-3.699, 0.715, 20.791], [-0.63, 0.721, 20.745], [-10.025, 0.715, 20.811], [-5.269, 5.12, 21.072], [-2.174, 5.151, 21.112], [-11.576, 5.122, 21.079], [-8.47, 5.135, 21.114], [-5.257, 2.21, 21.09], [-2.178, 2.189, 21.165], [-11.584, 2.208, 21.122], [-8.464, 2.186, 21.11], [-5.306, 2.186, 23.374], [-2.179, 2.2, 23.475], [-11.535, 2.18, 23.36], [-8.428, 2.19, 23.437], [-5.308, 5.144, 23.373], [-2.171, 5.127, 23.447], [-11.544, 5.145, 23.368], [-8.413, 5.133, 23.438], [-3.691, 3.668, 23.1], [-0.642, 3.656, 23.105], [-9.934, 3.668, 23.117], [-6.912, 3.657, 23.104], [-3.682, 0.707, 23.133], [-0.653, 0.713, 23.137], [-9.91, 0.699, 23.079], [-6.933, 0.718, 23.068]]}}, {"contact_face": "(111)", "contact_strains_percent": [3.4, -5.0], "area_angstrom2": 98.6, "formula": "As21Ga47N60Sb24Ta53", "electron_barrier_eV": 0.15, "hole_barrier_eV": 0.26, "interface_energy_J_per_m2": 1.24, "rough_electron_barriers_at_the_semiconductors_upper_and_lower_faces_from_the_field_in_its_middle_eV": [0.27, 0.02], "k_mesh": [4, 2, 1], "largest_force_eV_per_angstrom": 0.118, "relaxation_settled": true, "thickest_mixed_layer_angstrom": 0.0, "contact_atoms": 113, "contact_atoms_over_3.6_angstrom_from_the_semiconductors": 86, "structure_from_the_learned_potential": {"lattice_angstrom": [[0.0, 5.905, 0.0], [-16.703, 0.0, 0.0], [3.724, 1.708, 37.914]], "species": ["Ta", "Ta", "Ta", "Ta", "Ta", "Ta", "Ta", "Ta", "Ta", "Ta", "Ta", "Ta", "N", "N", "N", "N", "N", "N", "N", "N", "N", "N", "N", "N", "Ta", "Ta", "Ta", "Ta", "Ta", "Ga", "Sb", "Sb", "Sb", "Ga", "Ga", "Ga", "Sb", "Ga", "Ga", "As", "As", "As", "As", "Ga", "Ga", "Ga", "Ga", "Ga", "Ga", "Ga", "Sb", "Sb", "Sb", "Sb", "As", "Ga", "As", "Ga", "As", "Ga", "As", "Ga", "Ga", "Sb", "Ga", "Sb", "Ga", "Sb", "Ga", "Sb", "As", "Ga", "As", "Ga", "As", "Ga", "As", "Ga", "Ga", "Sb", "Ga", "Sb", "Ga", "Sb", "Ga", "Sb", "As", "Ga", "As", "Ga", "As", "Ga", "As", "Ga", "Ga", "Sb", "Ga", "Sb", "Ga", "Sb", "Ga", "Sb", "As", "As", "As", "As", "Ga", "Ga", "Ga", "Ga", "Ga", "Ga", "Ga", "Ga", "Sb", "Sb", "Sb", "Sb", "Ga", "As", "Ga", "N", "N", "N", "N", "N", "N", "N", "N", "N", "N", "N", "N", "Ta", "Ta", "Ta", "Ta", "Ta", "Ta", "Ta", "Ta", "Ta", "Ta", "Ta", "Ta", "N", "N", "N", "N", "N", "N", "N", "N", "N", "N", "N", "N", "Ta", "Ta", "Ta", "Ta", "Ta", "Ta", "Ta", "Ta", "Ta", "Ta", "Ta", "Ta", "N", "N", "N", "N", "N", "N", "N", "N", "N", "N", "N", "N", "Ta", "Ta", "Ta", "Ta", "Ta", "Ta", "Ta", "Ta", "Ta", "Ta", "Ta", "Ta", "N", "N", "N", "N", "N", "N", "N", "N", "N", "N", "N", "N"], "cartesian_positions_angstrom": [[-6.096, 0.354, -16.175], [-14.585, 1.843, -16.011], [-11.623, 3.311, -16.137], [-9.088, 4.768, -16.038], [-0.551, 0.355, -16.122], [-3.564, 4.792, -15.993], [-11.63, 0.311, -16.108], [-3.318, 1.948, -15.94], [-0.445, 3.239, -15.96], [-6.061, 3.385, -15.997], [-14.52, 4.685, -15.844], [-9.022, 1.903, -15.856], [-5.185, 1.893, -14.935], [-7.977, 0.374, -14.939], [-2.36, 3.363, -14.865], [-10.728, 4.755, -14.825], [-10.766, 1.823, -14.816], [-16.416, 4.706, -14.68], [-7.932, 3.392, -14.82], [-2.433, 0.379, -14.839], [-16.347, 1.795, -14.744], [-13.434, 3.255, -14.82], [-13.52, 0.321, -14.793], [-5.259, 4.802, -14.623], [-15.486, 0.361, -13.751], [-7.159, 4.964, -13.791], [-12.555, 1.794, -13.808], [-1.637, 4.828, -13.694], [-4.369, 0.496, -13.714], [-10.668, 4.528, -12.889], [-2.12, 2.024, -11.874], [-6.137, 1.018, -11.662], [-10.355, 1.888, -11.644], [-8.611, 5.621, -11.559], [-3.425, 5.263, -11.473], [-0.308, 5.874, -11.454], [-14.39, 1.595, -11.487], [-12.273, 5.803, -11.365], [-6.285, 2.984, -9.599], [-8.39, 4.432, -9.387], [-0.063, 4.518, -9.382], [-4.138, 4.346, -9.335], [-12.492, 4.512, -9.288], [-2.084, 2.961, -9.399], [-14.628, 3.238, -9.386], [-10.473, 3.083, -9.326], [-4.197, 5.803, -7.296], [-8.313, 5.796, -7.299], [-16.686, 5.812, -7.271], [-12.538, 5.876, -7.232], [-6.259, 1.508, -7.38], [-14.631, 1.538, -7.347], [-2.08, 1.433, -7.301], [-10.413, 1.462, -7.296], [-12.527, 4.429, -5.22], [-14.615, 3.055, -5.22], [-8.351, 4.429, -5.22], [-10.439, 3.055, -5.22], [-4.176, 4.429, -5.22], [-6.264, 3.055, -5.22], [-16.703, 4.429, -5.22], [-2.088, 3.055, -5.22], [-12.527, 5.803, -3.132], [-14.615, 1.476, -3.132], [-8.351, 5.803, -3.132], [-10.439, 1.476, -3.132], [-4.176, 5.803, -3.132], [-6.264, 1.476, -3.132], [-16.703, 5.803, -3.132], [-2.088, 1.476, -3.132], [-12.527, 4.429, -1.044], [-14.615, 3.055, -1.044], [-8.351, 4.429, -1.044], [-10.439, 3.055, -1.044], [-4.176, 4.429, -1.044], [-6.264, 3.055, -1.044], [-16.703, 4.429, -1.044], [-2.088, 3.055, -1.044], [-12.527, 5.803, 1.044], [-14.615, 1.476, 1.044], [-8.351, 5.803, 1.044], [-10.439, 1.476, 1.044], [-4.176, 5.803, 1.044], [-6.264, 1.476, 1.044], [-16.703, 5.803, 1.044], [-2.088, 1.476, 1.044], [-12.527, 4.429, 3.132], [-14.615, 3.055, 3.132], [-8.351, 4.429, 3.132], [-10.439, 3.055, 3.132], [-4.176, 4.429, 3.132], [-6.264, 3.055, 3.132], [-16.703, 4.429, 3.132], [-2.088, 3.055, 3.132], [-12.527, 5.803, 5.22], [-14.615, 1.476, 5.22], [-8.351, 5.803, 5.22], [-10.439, 1.476, 5.22], [-4.176, 5.803, 5.22], [-6.264, 1.476, 5.22], [-16.703, 5.803, 5.22], [-2.088, 1.476, 5.22], [-8.303, 4.324, 7.254], [-4.194, 4.399, 7.23], [-12.524, 4.39, 7.268], [-0.064, 4.486, 7.311], [-2.149, 3.055, 7.296], [-14.686, 3.112, 7.346], [-10.404, 2.968, 7.422], [-6.175, 2.873, 7.469], [-8.272, 0.244, 8.847], [-12.327, 0.276, 8.887], [-0.088, 6.113, 9.227], [-4.136, 5.616, 9.378], [-14.58, 1.546, 9.485], [-2.274, 1.641, 9.468], [-10.322, 1.621, 9.747], [-6.162, 1.425, 9.742], [-2.88, 3.927, 10.849], [-0.42, 4.555, 11.1], [-15.558, 2.742, 11.652], [-3.097, 3.543, 12.824], [-0.362, 5.021, 12.957], [-0.238, 2.081, 12.968], [-3.096, 0.613, 13.009], [-5.93, 5.026, 13.04], [-14.406, 3.474, 13.1], [-5.941, 2.076, 13.084], [-8.748, 3.543, 13.078], [-8.73, 0.587, 13.054], [-11.619, 5.003, 13.136], [-11.626, 2.058, 13.19], [-14.37, 0.577, 13.197], [-1.988, 2.072, 13.908], [-4.765, 3.557, 13.841], [-4.771, 0.599, 13.936], [-13.393, 4.974, 13.966], [-10.433, 0.572, 13.91], [-7.625, 2.067, 13.981], [-7.611, 5.015, 13.951], [-10.437, 3.536, 13.976], [-13.343, 2.006, 14.092], [-2.094, 5.042, 14.062], [-16.222, 0.554, 14.241], [-16.241, 3.568, 14.365], [-4.126, 4.983, 15.286], [-4.156, 2.114, 15.311], [-9.84, 5.032, 15.364], [-1.558, 0.629, 15.482], [-9.805, 2.035, 15.376], [-7.199, 0.573, 15.486], [-7.144, 3.553, 15.501], [-12.708, 3.541, 15.538], [-12.65, 0.556, 15.568], [-1.559, 3.521, 15.499], [-15.185, 2.039, 15.504], [-15.137, 5.03, 15.482], [-11.545, 2.101, 16.724], [-11.57, 4.963, 16.733], [-14.535, 3.551, 16.857], [-0.431, 2.047, 16.61], [-14.503, 0.566, 16.877], [-0.409, 5.043, 16.615], [-3.448, 3.555, 16.748], [-5.992, 2.018, 16.635], [-3.473, 0.578, 16.72], [-5.976, 5.061, 16.642], [-9.034, 3.554, 16.772], [-9.042, 0.56, 16.769], [-10.942, 0.586, 18.135], [-10.882, 3.521, 18.212], [-13.393, 2.072, 17.951], [-16.465, 0.61, 18.109], [-13.371, 4.987, 18.028], [-16.49, 3.534, 18.082], [-2.31, 2.049, 17.86], [-5.321, 0.615, 18.161], [-2.26, 5.04, 17.908], [-5.376, 3.53, 18.06], [-7.858, 2.052, 17.874], [-7.817, 5.027, 17.918], [-12.714, 3.479, 19.445], [-12.747, 0.625, 19.444], [-15.319, 5.012, 19.194], [-1.614, 3.5, 19.32], [-15.294, 2.083, 19.221], [-1.599, 0.644, 19.375], [-4.179, 4.979, 19.158], [-7.174, 3.508, 19.377], [-4.166, 2.134, 19.2], [-7.159, 0.616, 19.396], [-9.732, 5.039, 19.183], [-9.728, 2.016, 19.206], [-11.554, 2.01, 20.582], [-11.607, 5.029, 20.499], [-14.583, 3.577, 20.632], [-0.427, 2.117, 20.516], [-14.67, 0.556, 20.661], [-0.51, 5.008, 20.456], [-3.411, 3.606, 20.66], [-6.004, 2.117, 20.529], [-3.498, 0.579, 20.544], [-6.022, 4.986, 20.463], [-9.073, 3.528, 20.597], [-9.088, 0.567, 20.656]]}, "structure_relaxed_in_r2scan": {"lattice_angstrom": [[0.0, 5.905, 0.0], [-16.703, 0.0, 0.0], [3.547, 1.74, 37.816]], "species": ["Ta", "Ta", "Ta", "Ta", "Ta", "Ta", "Ta", "Ta", "Ta", "Ta", "Ta", "Ta", "N", "N", "N", "N", "N", "N", "N", "N", "N", "N", "N", "N", "Ta", "Ta", "Ta", "Ta", "Ta", "Ga", "Sb", "Sb", "Sb", "Ga", "Ga", "Ga", "Sb", "Ga", "Ga", "As", "As", "As", "As", "Ga", "Ga", "Ga", "Ga", "Ga", "Ga", "Ga", "Sb", "Sb", "Sb", "Sb", "As", "Ga", "As", "Ga", "As", "Ga", "As", "Ga", "Ga", "Sb", "Ga", "Sb", "Ga", "Sb", "Ga", "Sb", "As", "Ga", "As", "Ga", "As", "Ga", "As", "Ga", "Ga", "Sb", "Ga", "Sb", "Ga", "Sb", "Ga", "Sb", "As", "Ga", "As", "Ga", "As", "Ga", "As", "Ga", "Ga", "Sb", "Ga", "Sb", "Ga", "Sb", "Ga", "Sb", "As", "As", "As", "As", "Ga", "Ga", "Ga", "Ga", "Ga", "Ga", "Ga", "Ga", "Sb", "Sb", "Sb", "Sb", "Ga", "As", "Ga", "N", "N", "N", "N", "N", "N", "N", "N", "N", "N", "N", "N", "Ta", "Ta", "Ta", "Ta", "Ta", "Ta", "Ta", "Ta", "Ta", "Ta", "Ta", "Ta", "N", "N", "N", "N", "N", "N", "N", "N", "N", "N", "N", "N", "Ta", "Ta", "Ta", "Ta", "Ta", "Ta", "Ta", "Ta", "Ta", "Ta", "Ta", "Ta", "N", "N", "N", "N", "N", "N", "N", "N", "N", "N", "N", "N", "Ta", "Ta", "Ta", "Ta", "Ta", "Ta", "Ta", "Ta", "Ta", "Ta", "Ta", "Ta", "N", "N", "N", "N", "N", "N", "N", "N", "N", "N", "N", "N"], "cartesian_positions_angstrom": [[-6.196, 0.206, -15.964], [-14.738, 1.731, -15.918], [-11.75, 3.187, -16.183], [-9.149, 4.7, -15.998], [-0.777, 0.266, -15.995], [-3.695, 4.691, -15.924], [-11.774, 0.242, -16.17], [-3.407, 1.778, -15.902], [-0.606, 3.095, -15.906], [-6.158, 3.269, -15.917], [-14.625, 4.604, -15.81], [-9.143, 1.776, -15.843], [-5.248, 1.784, -14.885], [-8.031, 0.279, -14.861], [-2.492, 3.235, -14.849], [-10.813, 4.66, -14.896], [-10.836, 1.711, -14.841], [-16.508, 4.627, -14.675], [-7.976, 3.296, -14.81], [-2.556, 0.232, -14.694], [-16.506, 1.718, -14.626], [-13.517, 3.175, -14.823], [-13.628, 0.203, -14.723], [-5.284, 4.608, -14.471], [-15.648, 0.297, -13.666], [-7.21, 4.834, -13.711], [-12.66, 1.699, -13.825], [-1.716, 4.629, -13.619], [-4.45, 0.376, -13.622], [-10.653, 4.528, -12.933], [-2.262, 2.111, -11.879], [-6.243, 1.091, -11.666], [-10.43, 1.956, -11.725], [-8.704, 5.747, -11.566], [-3.241, 5.124, -11.448], [-0.566, 5.741, -11.437], [-14.371, 1.55, -11.532], [-12.245, 5.777, -11.365], [-6.295, 3.018, -9.563], [-8.408, 4.461, -9.417], [-0.066, 4.468, -9.355], [-4.139, 4.357, -9.3], [-12.5, 4.498, -9.271], [-2.105, 2.944, -9.385], [-14.622, 3.176, -9.407], [-10.482, 3.078, -9.354], [-4.21, 5.817, -7.288], [-8.325, 5.786, -7.303], [-16.683, 5.785, -7.273], [-12.544, 5.874, -7.228], [-6.281, 1.516, -7.37], [-14.638, 1.524, -7.341], [-2.075, 1.416, -7.292], [-10.416, 1.462, -7.311], [-12.527, 4.429, -5.22], [-14.615, 3.055, -5.22], [-8.351, 4.429, -5.22], [-10.439, 3.055, -5.22], [-4.176, 4.429, -5.22], [-6.264, 3.055, -5.22], [-16.703, 4.429, -5.22], [-2.088, 3.055, -5.22], [-12.527, 5.803, -3.132], [-14.615, 1.476, -3.132], [-8.351, 5.803, -3.132], [-10.439, 1.476, -3.132], [-4.176, 5.803, -3.132], [-6.264, 1.476, -3.132], [-16.703, 5.803, -3.132], [-2.088, 1.476, -3.132], [-12.527, 4.429, -1.044], [-14.615, 3.055, -1.044], [-8.351, 4.429, -1.044], [-10.439, 3.055, -1.044], [-4.176, 4.429, -1.044], [-6.264, 3.055, -1.044], [-16.703, 4.429, -1.044], [-2.088, 3.055, -1.044], [-12.527, 5.803, 1.044], [-14.615, 1.476, 1.044], [-8.351, 5.803, 1.044], [-10.439, 1.476, 1.044], [-4.176, 5.803, 1.044], [-6.264, 1.476, 1.044], [-16.703, 5.803, 1.044], [-2.088, 1.476, 1.044], [-12.527, 4.429, 3.132], [-14.615, 3.055, 3.132], [-8.351, 4.429, 3.132], [-10.439, 3.055, 3.132], [-4.176, 4.429, 3.132], [-6.264, 3.055, 3.132], [-16.703, 4.429, 3.132], [-2.088, 3.055, 3.132], [-12.527, 5.803, 5.22], [-14.615, 1.476, 5.22], [-8.351, 5.803, 5.22], [-10.439, 1.476, 5.22], [-4.176, 5.803, 5.22], [-6.264, 1.476, 5.22], [-16.703, 5.803, 5.22], [-2.088, 1.476, 5.22], [-8.293, 4.341, 7.265], [-4.204, 4.398, 7.219], [-12.508, 4.395, 7.264], [-0.064, 4.477, 7.312], [-2.153, 3.054, 7.288], [-14.68, 3.104, 7.359], [-10.397, 2.983, 7.402], [-6.178, 2.868, 7.466], [-8.242, 0.282, 8.857], [-12.264, 0.279, 8.895], [-0.063, 6.094, 9.232], [-4.144, 5.596, 9.392], [-14.548, 1.509, 9.493], [-2.276, 1.601, 9.436], [-10.286, 1.672, 9.747], [-6.132, 1.457, 9.773], [-2.861, 3.874, 10.786], [-0.415, 4.503, 11.08], [-15.572, 2.693, 11.604], [-3.115, 3.487, 12.754], [-0.414, 4.947, 12.953], [-0.255, 2.015, 12.92], [-3.172, 0.539, 12.926], [-6.017, 4.945, 12.979], [-14.451, 3.411, 13.082], [-6.033, 2.015, 13.011], [-8.815, 3.476, 12.974], [-8.807, 0.517, 12.966], [-11.676, 4.941, 13.087], [-11.68, 1.986, 13.119], [-14.401, 0.52, 13.164], [-2.02, 1.986, 13.792], [-4.807, 3.479, 13.729], [-4.848, 0.539, 13.85], [-13.427, 4.92, 13.906], [-10.475, 0.504, 13.87], [-7.704, 2.002, 13.904], [-7.684, 4.947, 13.876], [-10.475, 3.471, 13.898], [-13.35, 1.946, 14.043], [-2.132, 4.988, 14.015], [-16.253, 0.508, 14.27], [-16.268, 3.486, 14.36], [-4.225, 4.907, 15.15], [-4.222, 2.057, 15.157], [-9.812, 4.949, 15.231], [-1.66, 0.582, 15.372], [-9.792, 1.982, 15.225], [-7.197, 0.522, 15.395], [-7.207, 3.488, 15.405], [-12.724, 3.468, 15.514], [-12.696, 0.503, 15.514], [-1.676, 3.439, 15.338], [-15.197, 1.98, 15.442], [-15.126, 4.943, 15.386], [-11.506, 1.994, 16.663], [-11.519, 4.952, 16.676], [-14.589, 3.469, 16.838], [-0.554, 2.005, 16.494], [-14.596, 0.496, 16.834], [-0.538, 4.964, 16.529], [-3.595, 3.473, 16.627], [-6.022, 2.01, 16.584], [-3.603, 0.533, 16.549], [-6.014, 4.968, 16.576], [-9.046, 3.469, 16.619], [-9.034, 0.509, 16.614], [-11.202, 0.526, 18.237], [-11.181, 3.464, 18.229], [-13.462, 1.984, 17.891], [-16.611, 0.543, 18.029], [-13.469, 4.935, 17.91], [-16.588, 3.481, 18.012], [-2.414, 1.986, 17.713], [-5.489, 0.54, 18.11], [-2.399, 4.976, 17.687], [-5.46, 3.493, 18.092], [-7.939, 2.008, 17.86], [-7.93, 4.945, 17.857], [-12.986, 3.447, 19.395], [-13.0, 0.526, 19.404], [-15.462, 4.988, 19.158], [-1.844, 3.484, 19.225], [-15.472, 2.007, 19.171], [-1.813, 0.521, 19.245], [-4.22, 4.979, 19.117], [-7.288, 3.476, 19.373], [-4.218, 2.043, 19.128], [-7.292, 0.528, 19.348], [-9.832, 4.954, 19.06], [-9.827, 1.994, 19.05], [-11.982, 1.966, 20.59], [-11.966, 4.962, 20.516], [-14.91, 3.505, 20.58], [-0.721, 2.031, 20.416], [-14.957, 0.502, 20.657], [-0.731, 4.935, 20.406], [-3.601, 3.511, 20.618], [-6.188, 2.037, 20.485], [-3.673, 0.538, 20.569], [-6.171, 4.951, 20.458], [-9.439, 3.455, 20.538], [-9.447, 0.514, 20.567]]}}, {"contact_face": "(111)", "contact_strains_percent": [6.9, 0.2], "area_angstrom2": 98.6, "formula": "As24Ga51N66Sb25Ta55", "electron_barrier_eV": 0.18, "hole_barrier_eV": 0.23, "interface_energy_J_per_m2": 0.67, "rough_electron_barriers_at_the_semiconductors_upper_and_lower_faces_from_the_field_in_its_middle_eV": [0.31, 0.05], "k_mesh": [4, 2, 1], "largest_force_eV_per_angstrom": 0.166, "relaxation_settled": true, "thickest_mixed_layer_angstrom": 0.0, "contact_atoms": 121, "contact_atoms_over_3.6_angstrom_from_the_semiconductors": 104, "structure_from_the_learned_potential": {"lattice_angstrom": [[8.351, 0.0, 0.0], [0.0, 11.811, 0.0], [2.682, -4.561, 42.09]], "species": ["N", "N", "N", "N", "N", "N", "N", "N", "N", "N", "N", "Ta", "Ta", "Ta", "Ta", "Ta", "Ta", "Ta", "Ta", "Ta", "Ta", "Ta", "N", "N", "N", "N", "N", "N", "N", "N", "N", "N", "N", "Sb", "Ga", "Ga", "Ga", "As", "As", "As", "Ga", "As", "Ga", "Ga", "Ga", "Ga", "Ga", "Ga", "Ga", "Sb", "Sb", "Sb", "Sb", "As", "Ga", "As", "Ga", "As", "Ga", "As", "Ga", "Ga", "Sb", "Ga", "Sb", "Ga", "Sb", "Ga", "Sb", "As", "Ga", "As", "Ga", "As", "Ga", "As", "Ga", "Ga", "Sb", "Ga", "Sb", "Ga", "Sb", "Ga", "Sb", "As", "Ga", "As", "Ga", "As", "Ga", "As", "Ga", "Ga", "Sb", "Ga", "Sb", "Ga", "Sb", "Ga", "Sb", "As", "As", "As", "As", "Ga", "Ga", "Ga", "Ga", "Ga", "Ga", "Ga", "Ga", "Sb", "Sb", "Sb", "Sb", "As", "As", "As", "As", "Ga", "Ga", "Ga", "Ga", "Ga", "Ga", "Ga", "Ga", "Sb", "Sb", "Sb", "Sb", "N", "N", "N", "N", "N", "N", "N", "N", "N", "N", "N", "Ta", "Ta", "Ta", "Ta", "Ta", "Ta", "Ta", "Ta", "Ta", "Ta", "Ta", "N", "N", "N", "N", "N", "N", "N", "N", "N", "N", "N", "Ta", "Ta", "Ta", "Ta", "Ta", "Ta", "Ta", "Ta", "Ta", "Ta", "Ta", "N", "N", "N", "N", "N", "N", "N", "N", "N", "N", "N", "Ta", "Ta", "Ta", "Ta", "Ta", "Ta", "Ta", "Ta", "Ta", "Ta", "Ta", "N", "N", "N", "N", "N", "N", "N", "N", "N", "N", "N", "Ta", "Ta", "Ta", "Ta", "Ta", "Ta", "Ta", "Ta", "Ta", "Ta", "Ta"], "cartesian_positions_angstrom": [[4.595, 8.013, -14.994], [7.431, 8.954, -15.119], [3.772, 4.592, -14.988], [1.468, 6.749, -15.015], [5.932, 2.451, -15.021], [6.95, 5.693, -14.872], [5.087, 11.03, -15.082], [2.955, 1.285, -14.99], [2.031, 10.196, -14.945], [-0.278, 0.117, -14.905], [0.635, 3.69, -14.959], [5.078, 6.193, -13.834], [2.241, 5.29, -13.634], [8.174, 7.42, -13.749], [1.44, 2.094, -13.67], [5.742, 9.42, -13.59], [2.731, 8.36, -13.855], [4.513, 3.163, -13.538], [6.752, 1.042, -13.532], [3.689, 11.699, -13.537], [7.568, 4.277, -13.381], [0.598, 10.637, -13.397], [6.323, 7.658, -12.867], [0.904, 8.762, -12.788], [6.943, 10.789, -12.659], [3.989, 9.811, -12.849], [7.897, 2.339, -12.723], [2.608, 3.389, -12.807], [5.69, 4.417, -12.682], [4.83, 1.233, -12.767], [0.371, 5.636, -12.585], [3.331, 6.598, -12.621], [1.808, 11.991, -12.596], [6.27, 7.637, -10.436], [0.473, 6.427, -10.667], [3.513, 6.808, -10.708], [2.081, 0.488, -10.557], [4.035, 10.777, -9.682], [0.431, 10.647, -9.544], [3.895, 4.545, -9.42], [6.518, 10.296, -10.606], [0.051, 4.343, -9.321], [2.041, 2.793, -9.489], [2.321, 8.816, -9.529], [6.116, 3.494, -9.116], [0.076, 11.718, -7.317], [4.137, 5.809, -7.257], [8.321, 5.791, -7.265], [4.159, 11.689, -7.355], [6.242, 7.39, -7.46], [6.27, 1.487, -7.396], [2.067, 7.4, -7.295], [2.118, 1.492, -7.211], [0.0, 10.334, -5.22], [6.264, 8.96, -5.22], [0.0, 4.429, -5.22], [6.264, 3.055, -5.22], [4.176, 10.334, -5.22], [2.088, 8.96, -5.22], [4.176, 4.429, -5.22], [2.088, 3.055, -5.22], [0.0, 11.708, -3.132], [6.264, 7.381, -3.132], [0.0, 5.803, -3.132], [6.264, 1.476, -3.132], [4.176, 11.708, -3.132], [2.088, 7.381, -3.132], [4.176, 5.803, -3.132], [2.088, 1.476, -3.132], [0.0, 10.334, -1.044], [6.264, 8.96, -1.044], [0.0, 4.429, -1.044], [6.264, 3.055, -1.044], [4.176, 10.334, -1.044], [2.088, 8.96, -1.044], [4.176, 4.429, -1.044], [2.088, 3.055, -1.044], [0.0, 11.708, 1.044], [6.264, 7.381, 1.044], [0.0, 5.803, 1.044], [6.264, 1.476, 1.044], [4.176, 11.708, 1.044], [2.088, 7.381, 1.044], [4.176, 5.803, 1.044], [2.088, 1.476, 1.044], [0.0, 10.334, 3.132], [6.264, 8.96, 3.132], [0.0, 4.429, 3.132], [6.264, 3.055, 3.132], [4.176, 10.334, 3.132], [2.088, 8.96, 3.132], [4.176, 4.429, 3.132], [2.088, 3.055, 3.132], [0.0, 11.708, 5.22], [6.264, 7.381, 5.22], [0.0, 5.803, 5.22], [6.264, 1.476, 5.22], [4.176, 11.708, 5.22], [2.088, 7.381, 5.22], [4.176, 5.803, 5.22], [2.088, 1.476, 5.22], [4.177, 10.327, 7.289], [8.357, 10.328, 7.286], [8.357, 4.414, 7.272], [4.175, 4.411, 7.265], [2.09, 3.038, 7.332], [6.266, 3.043, 7.33], [6.267, 8.94, 7.331], [2.091, 8.937, 7.332], [4.178, 11.711, 9.35], [0.001, 11.71, 9.348], [8.359, 5.796, 9.338], [4.178, 5.793, 9.334], [6.267, 7.392, 9.45], [6.267, 1.497, 9.447], [2.088, 1.491, 9.45], [2.096, 7.396, 9.453], [4.177, 10.305, 11.406], [8.354, 10.311, 11.409], [8.351, 4.416, 11.416], [4.171, 4.416, 11.417], [6.268, 8.921, 11.642], [6.261, 3.027, 11.641], [2.084, 3.02, 11.646], [2.088, 8.923, 11.648], [4.162, 0.345, 12.985], [8.332, 0.35, 12.988], [0.0, 6.252, 13.015], [4.179, 6.25, 13.016], [2.073, 1.599, 13.906], [6.243, 1.615, 13.907], [6.264, 7.527, 13.918], [2.089, 7.524, 13.921], [8.278, 4.472, 17.574], [1.38, 10.911, 17.496], [4.402, 0.2, 17.508], [6.676, 9.816, 17.498], [2.914, 5.541, 17.505], [0.654, 7.67, 17.574], [5.238, 3.407, 17.572], [6.007, 6.647, 17.582], [3.689, 8.756, 17.519], [7.473, 1.26, 17.537], [2.189, 2.357, 17.636], [7.131, 7.987, 18.378], [5.556, 1.487, 18.287], [2.508, 0.39, 18.316], [1.788, 9.029, 18.414], [4.069, 6.859, 18.265], [1.048, 5.812, 18.339], [4.784, 10.072, 18.359], [6.352, 4.713, 18.401], [7.82, 11.116, 18.313], [3.332, 3.662, 18.437], [8.608, 2.555, 18.346], [6.331, 0.05, 19.71], [8.502, 9.656, 19.686], [3.401, 10.958, 19.804], [5.657, 8.695, 19.854], [7.998, 6.544, 19.875], [2.687, 7.472, 19.794], [4.811, 5.441, 19.698], [4.249, 2.259, 19.874], [1.106, 1.157, 19.824], [1.896, 4.472, 19.859], [7.276, 3.274, 19.857], [0.905, 8.102, 20.987], [6.061, 6.759, 20.995], [3.245, 5.787, 21.094], [1.509, 11.003, 20.916], [6.929, 10.19, 21.036], [3.727, 9.073, 20.894], [2.367, 2.643, 21.038], [7.596, 1.346, 21.006], [4.704, 0.451, 21.078], [8.484, 4.725, 21.102], [5.479, 3.82, 21.026], [1.401, 6.322, 22.19], [6.752, 5.227, 22.314], [3.628, 3.923, 22.27], [2.161, 9.448, 22.368], [7.349, 8.224, 22.119], [4.402, 7.415, 22.272], [2.752, 0.718, 22.073], [8.3, 11.604, 22.322], [5.065, 10.318, 22.207], [0.56, 2.772, 22.205], [5.897, 1.99, 22.205], [0.239, 9.705, 23.342], [5.772, 8.702, 23.56], [2.627, 7.608, 23.587], [1.216, 1.144, 23.586], [6.346, 0.074, 23.308], [3.413, 10.97, 23.494], [1.733, 4.418, 23.339], [7.181, 3.366, 23.346], [4.058, 2.077, 23.402], [8.015, 6.59, 23.531], [4.849, 5.436, 23.332], [0.856, 8.126, 24.727], [6.018, 6.809, 24.683], [3.105, 5.709, 24.661], [1.573, 11.013, 24.709], [6.984, 10.29, 24.727], [3.882, 9.122, 24.577], [2.414, 2.756, 24.658], [7.601, 1.5, 24.553], [4.79, 0.475, 24.79], [8.336, 4.659, 24.704], [5.335, 3.52, 24.562], [8.272, 11.711, 25.946], [5.103, 10.343, 25.903], [2.197, 9.311, 26.016], [0.601, 2.823, 25.888], [6.03, 1.943, 26.016], [2.844, 0.823, 25.799], [1.253, 6.154, 25.78], [6.475, 5.019, 25.87], [3.72, 4.038, 25.962], [7.348, 8.294, 25.795], [4.201, 7.345, 25.923]]}, "structure_relaxed_in_r2scan": {"lattice_angstrom": [[8.351, 0.0, 0.0], [0.0, 11.811, 0.0], [2.826, -4.382, 42.062]], "species": ["N", "N", "N", "N", "N", "N", "N", "N", "N", "N", "N", "Ta", "Ta", "Ta", "Ta", "Ta", "Ta", "Ta", "Ta", "Ta", "Ta", "Ta", "N", "N", "N", "N", "N", "N", "N", "N", "N", "N", "N", "Sb", "Ga", "Ga", "Ga", "As", "As", "As", "Ga", "As", "Ga", "Ga", "Ga", "Ga", "Ga", "Ga", "Ga", "Sb", "Sb", "Sb", "Sb", "As", "Ga", "As", "Ga", "As", "Ga", "As", "Ga", "Ga", "Sb", "Ga", "Sb", "Ga", "Sb", "Ga", "Sb", "As", "Ga", "As", "Ga", "As", "Ga", "As", "Ga", "Ga", "Sb", "Ga", "Sb", "Ga", "Sb", "Ga", "Sb", "As", "Ga", "As", "Ga", "As", "Ga", "As", "Ga", "Ga", "Sb", "Ga", "Sb", "Ga", "Sb", "Ga", "Sb", "As", "As", "As", "As", "Ga", "Ga", "Ga", "Ga", "Ga", "Ga", "Ga", "Ga", "Sb", "Sb", "Sb", "Sb", "As", "As", "As", "As", "Ga", "Ga", "Ga", "Ga", "Ga", "Ga", "Ga", "Ga", "Sb", "Sb", "Sb", "Sb", "N", "N", "N", "N", "N", "N", "N", "N", "N", "N", "N", "Ta", "Ta", "Ta", "Ta", "Ta", "Ta", "Ta", "Ta", "Ta", "Ta", "Ta", "N", "N", "N", "N", "N", "N", "N", "N", "N", "N", "N", "Ta", "Ta", "Ta", "Ta", "Ta", "Ta", "Ta", "Ta", "Ta", "Ta", "Ta", "N", "N", "N", "N", "N", "N", "N", "N", "N", "N", "N", "Ta", "Ta", "Ta", "Ta", "Ta", "Ta", "Ta", "Ta", "Ta", "Ta", "Ta", "N", "N", "N", "N", "N", "N", "N", "N", "N", "N", "N", "Ta", "Ta", "Ta", "Ta", "Ta", "Ta", "Ta", "Ta", "Ta", "Ta", "Ta"], "cartesian_positions_angstrom": [[4.551, 7.891, -15.04], [7.362, 8.805, -15.121], [3.616, 4.412, -15.05], [1.312, 6.596, -15.027], [5.849, 2.336, -15.022], [6.811, 5.621, -14.923], [5.047, 10.938, -15.063], [2.918, 1.294, -15.041], [2.041, 10.182, -14.888], [-0.352, 0.103, -14.922], [0.59, 3.667, -14.939], [4.868, 6.012, -13.849], [2.175, 5.089, -13.633], [8.12, 7.373, -13.741], [1.081, 1.775, -13.844], [5.684, 9.266, -13.652], [2.657, 8.321, -13.852], [4.282, 3.034, -13.546], [6.648, 0.932, -13.545], [3.599, 11.547, -13.608], [7.427, 4.126, -13.479], [0.53, 10.597, -13.471], [6.236, 7.533, -12.871], [0.813, 8.681, -12.778], [6.86, 10.698, -12.671], [3.935, 9.692, -12.839], [7.682, 2.279, -12.657], [2.44, 3.232, -12.862], [5.552, 4.278, -12.742], [4.7, 1.089, -12.805], [0.192, 5.512, -12.602], [3.194, 6.534, -12.635], [1.753, 11.88, -12.588], [6.145, 7.656, -10.434], [-0.294, 5.891, -10.798], [3.495, 6.844, -10.762], [2.051, 0.444, -10.655], [4.055, 10.798, -9.674], [0.442, 10.622, -9.546], [3.913, 4.554, -9.459], [6.539, 10.309, -10.691], [0.085, 4.224, -9.164], [2.152, 2.715, -9.624], [2.401, 8.833, -9.599], [6.081, 3.41, -9.136], [0.104, 11.713, -7.314], [4.111, 5.789, -7.255], [8.322, 5.848, -7.215], [4.152, 11.682, -7.337], [6.206, 7.383, -7.458], [6.262, 1.444, -7.382], [2.066, 7.448, -7.332], [2.137, 1.516, -7.252], [0.0, 10.334, -5.22], [6.264, 8.96, -5.22], [0.0, 4.429, -5.22], [6.264, 3.055, -5.22], [4.176, 10.334, -5.22], [2.088, 8.96, -5.22], [4.176, 4.429, -5.22], [2.088, 3.055, -5.22], [0.0, 11.708, -3.132], [6.264, 7.381, -3.132], [0.0, 5.803, -3.132], [6.264, 1.476, -3.132], [4.176, 11.708, -3.132], [2.088, 7.381, -3.132], [4.176, 5.803, -3.132], [2.088, 1.476, -3.132], [0.0, 10.334, -1.044], [6.264, 8.96, -1.044], [0.0, 4.429, -1.044], [6.264, 3.055, -1.044], [4.176, 10.334, -1.044], [2.088, 8.96, -1.044], [4.176, 4.429, -1.044], [2.088, 3.055, -1.044], [0.0, 11.708, 1.044], [6.264, 7.381, 1.044], [0.0, 5.803, 1.044], [6.264, 1.476, 1.044], [4.176, 11.708, 1.044], [2.088, 7.381, 1.044], [4.176, 5.803, 1.044], [2.088, 1.476, 1.044], [0.0, 10.334, 3.132], [6.264, 8.96, 3.132], [0.0, 4.429, 3.132], [6.264, 3.055, 3.132], [4.176, 10.334, 3.132], [2.088, 8.96, 3.132], [4.176, 4.429, 3.132], [2.088, 3.055, 3.132], [0.0, 11.708, 5.22], [6.264, 7.381, 5.22], [0.0, 5.803, 5.22], [6.264, 1.476, 5.22], [4.176, 11.708, 5.22], [2.088, 7.381, 5.22], [4.176, 5.803, 5.22], [2.088, 1.476, 5.22], [4.172, 10.32, 7.279], [8.349, 10.321, 7.281], [8.35, 4.42, 7.283], [4.172, 4.419, 7.284], [2.085, 3.039, 7.333], [6.261, 3.042, 7.332], [6.261, 8.946, 7.331], [2.085, 8.944, 7.333], [4.172, 11.711, 9.332], [-0.004, 11.716, 9.331], [8.347, 5.81, 9.337], [4.172, 5.809, 9.337], [6.259, 7.402, 9.451], [6.257, 1.495, 9.451], [2.086, 1.493, 9.452], [2.083, 7.4, 9.455], [4.168, 10.308, 11.402], [8.347, 10.311, 11.398], [8.346, 4.418, 11.414], [4.17, 4.414, 11.415], [6.259, 8.922, 11.64], [6.259, 3.022, 11.64], [2.081, 3.022, 11.638], [2.081, 8.918, 11.647], [4.167, 0.352, 12.993], [8.338, 0.356, 12.987], [-0.002, 6.276, 13.002], [4.17, 6.274, 13.005], [2.076, 1.615, 13.913], [6.25, 1.62, 13.921], [6.26, 7.54, 13.93], [2.084, 7.536, 13.941], [8.361, 4.54, 17.578], [1.375, 11.01, 17.389], [4.506, 0.232, 17.504], [6.701, 9.852, 17.411], [2.959, 5.517, 17.43], [0.691, 7.711, 17.534], [5.287, 3.467, 17.519], [6.066, 6.667, 17.522], [3.783, 8.733, 17.397], [7.537, 1.3, 17.49], [2.249, 2.36, 17.593], [7.225, 8.026, 18.22], [5.6, 1.561, 18.292], [2.573, 0.366, 18.293], [1.942, 9.194, 18.559], [4.107, 6.883, 18.134], [1.149, 5.926, 18.28], [4.792, 10.063, 18.289], [6.432, 4.737, 18.382], [7.886, 11.145, 18.169], [3.388, 3.651, 18.379], [8.658, 2.605, 18.304], [6.482, 0.108, 19.702], [8.444, 9.725, 19.617], [3.422, 10.833, 19.726], [5.676, 8.701, 19.761], [7.957, 6.6, 19.781], [2.649, 7.364, 19.624], [4.816, 5.521, 19.639], [4.258, 2.251, 19.796], [1.176, 1.129, 19.754], [1.934, 4.413, 19.83], [7.282, 3.145, 19.736], [0.9, 8.084, 20.888], [6.079, 6.741, 20.937], [3.152, 5.824, 21.042], [1.57, 10.988, 20.808], [6.928, 10.157, 21.056], [3.724, 8.956, 20.801], [2.506, 2.56, 21.051], [7.643, 1.339, 20.978], [4.753, 0.517, 21.092], [8.42, 4.698, 21.027], [5.623, 3.89, 20.923], [1.233, 6.265, 22.079], [6.722, 5.278, 22.353], [3.739, 3.997, 22.153], [2.202, 9.491, 22.281], [7.394, 8.222, 22.084], [4.497, 7.413, 22.174], [2.815, 0.584, 22.097], [8.384, 11.621, 22.224], [5.026, 10.335, 22.109], [0.678, 2.806, 22.124], [5.971, 2.071, 22.135], [0.23, 9.747, 23.264], [5.824, 8.756, 23.513], [2.619, 7.509, 23.224], [1.267, 1.206, 23.556], [6.425, 0.113, 23.243], [3.472, 10.86, 23.583], [1.831, 4.473, 23.292], [7.305, 3.409, 23.3], [4.107, 2.147, 23.3], [7.986, 6.618, 23.555], [4.796, 5.497, 23.317], [1.021, 8.177, 24.639], [6.004, 6.889, 24.639], [3.099, 5.865, 24.663], [1.558, 11.083, 24.634], [7.006, 10.32, 24.682], [3.848, 8.938, 24.531], [2.541, 2.822, 24.626], [7.625, 1.525, 24.51], [4.848, 0.602, 24.687], [8.388, 4.678, 24.653], [5.46, 3.597, 24.51], [8.272, 11.765, 25.923], [5.064, 10.472, 25.752], [2.231, 9.462, 25.996], [0.693, 2.834, 25.752], [6.063, 1.973, 25.994], [2.9, 0.869, 25.718], [1.21, 6.211, 25.671], [6.48, 5.126, 25.836], [3.87, 4.175, 25.923], [7.433, 8.325, 25.684], [4.303, 7.488, 26.026]]}}], "notes_on_the_results": {"notes": ["the relaxation of cell 1 stopped before it had settled, so those values aren't a fully relaxed interface's", "at this strain the contact's ideal crystal is unstable, and distorts in the cell as it does in the bulk; the interface energy is rough, since a thin film needn't distort just as that bulk does, and each 0.03 eV an atom between them is worth about 0.3 J/m², or 35% of the interface energy", "at electron barriers under 0.19 eV the Fermi level is inside r²SCAN's own conduction band, whose electrons may hold the barrier up", "at hole barriers under −0.03 eV the Fermi level is inside r²SCAN's own valence band, whose holes may hold the barrier up", "the search could add or remove atoms at the chemical potentials given, as if from a reservoir, and the interface energy includes what that gained; had the two crystals been their only source, with pure elements left over or the alloy's proportions shifted, the same cells would give 1.46 J/m², or less if those elements reacted in turn"]}, "run_times": ["structure search with the learned potential PET-MAD, 5 runs (107 to 221 atoms): 586 to 1,523 s each on 16 vCPUs (AMD EPYC).", "r²SCAN relaxation in our DFT code, 2 runs (171 to 205 atoms): 1,325 to 1,545 s each on 16 vCPUs (AMD EPYC).", "r²SCAN single point in our DFT code (171 atoms): 821 s on 16 vCPUs (AMD EPYC).", "r²SCAN single point in our DFT code, 2 runs (205 to 221 atoms): 122 to 165 s each on 60 vCPUs (AMD EPYC).", "r²SCAN relaxation in our DFT code (221 atoms): 1,455 s on 60 vCPUs (Intel Xeon).", "relaxation of the strained bulk contact with the learned potential PET-MAD, 3 runs (2 atoms): 14 to 16 s each on 4 vCPUs (AMD EPYC).", "relaxations of a shaken bulk supercell with the learned potential PET-MAD, 3 runs (64 to 96 atoms): 40 to 73 s each on 16 vCPUs (AMD EPYC, Intel Xeon).", "r²SCAN relaxation of a bulk supercell of the contact in our DFT code, 3 runs (64 to 96 atoms): 312 to 756 s each on 16 vCPUs (Intel Xeon).", "r²SCAN single point of a bulk supercell of the contact in our DFT code, 6 runs (64 to 96 atoms): 30 to 481 s each on 16 vCPUs (AMD EPYC, Intel Xeon).", "r²SCAN single points of the bulk references in our DFT code (2 atoms): 4 s on 16 vCPUs (AMD EPYC)."]}